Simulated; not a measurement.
{"material": "amorphous As₂₆Te₄₀Se₃₄", "nominal_atomic_percent": {"As": 26.0, "Se": 34.0, "Te": 40.0}, "how_its_cells_were_made": "A learned potential (a NEP) cooled 6 melts of about 100 atoms (starting temperature 1200 K) at 0.7 K/ps, under 0.3 GPa, and another, PET-MAD, annealed them. VASP, in r²SCAN+rVV10 without spin, then relaxed each glass's atoms and volume at 0 K. The melts were cooled under a load, which was chosen to bring six trial glasses near their measured densities. So fast a quench leaves more disorder than a real glass has, and the composition may really crystallise or unmix.", "cell": "Number 6 of 6. One cell's values scatter about the glass's.", "atoms_in_the_cell": {"As": 26, "Se": 34, "Te": 40}, "structure": {"method": "A learned potential's quench, last relaxed in r²SCAN+rVV10 by our DFT code.", "cubic_cell_side_angstrom": 14.764, "positions_angstrom": {"As": [[1.43, 0.13, 3.1], [14.1, 9.7, 14.68], [5.79, 8.41, 7.83], [2.27, 8.81, 1.94], [6.51, 10.47, 10.5], [3.64, 4.87, 1.55], [7.9, 5.06, 12.88], [3.73, 12.69, 0.85], [14.31, 7.58, 6.72], [7.91, 14.42, 4.54], [13.97, 1.21, 5.44], [6.77, 5.64, 9.69], [14.33, 10.43, 10.07], [10.0, 11.93, 3.81], [11.88, 12.97, 14.22], [9.76, 0.5, 11.89], [0.46, 3.37, 5.11], [5.71, 2.32, 4.03], [0.63, 3.77, 11.9], [0.44, 6.07, 0.0], [2.27, 3.59, 8.59], [13.75, 3.64, 8.4], [12.98, 13.93, 10.8], [10.96, 9.13, 6.06], [2.17, 2.01, 14.56], [9.98, 13.88, 8.54]], "Se": [[0.75, 10.63, 1.66], [14.09, 13.71, 0.17], [3.36, 1.0, 12.7], [12.42, 8.59, 7.89], [7.2, 6.35, 1.94], [8.66, 12.93, 10.28], [1.28, 2.58, 3.0], [3.16, 4.14, 14.03], [10.28, 1.28, 9.67], [8.24, 10.98, 5.25], [5.96, 6.06, 12.01], [2.58, 3.11, 6.22], [14.71, 2.36, 13.72], [2.1, 7.84, 14.44], [10.26, 14.03, 4.94], [3.62, 11.84, 3.04], [10.38, 13.99, 1.06], [1.14, 14.5, 5.42], [4.8, 8.82, 10.97], [14.41, 5.89, 12.51], [13.29, 1.28, 7.71], [1.4, 9.49, 11.29], [8.64, 4.43, 10.7], [5.84, 10.83, 8.07], [4.54, 3.04, 9.13], [4.75, 0.15, 3.6], [14.01, 12.01, 11.89], [11.64, 4.67, 8.24], [0.13, 6.79, 8.97], [13.42, 3.01, 10.7], [8.1, 1.91, 3.68], [12.25, 12.8, 8.84], [13.4, 7.53, 0.81], [5.03, 12.29, 11.42]], "Te": [[13.63, 14.05, 2.66], [6.13, 10.35, 2.48], [11.78, 10.65, 0.7], [1.01, 12.38, 8.38], [11.65, 1.44, 1.88], [0.68, 14.75, 9.98], [5.73, 14.41, 1.14], [4.27, 0.48, 9.41], [6.79, 13.29, 13.24], [3.2, 10.51, 9.7], [12.55, 8.83, 11.76], [5.62, 5.36, 5.81], [7.26, 1.14, 12.35], [9.37, 2.58, 0.47], [8.25, 8.69, 1.44], [0.63, 7.11, 3.21], [11.97, 4.76, 5.49], [2.59, 6.19, 9.05], [10.1, 5.06, 1.57], [4.56, 14.49, 6.81], [9.76, 7.26, 13.28], [9.56, 6.13, 5.52], [2.51, 6.6, 5.25], [5.82, 3.43, 1.68], [1.84, 13.75, 12.36], [8.0, 4.26, 6.89], [7.3, 0.2, 7.06], [0.65, 10.01, 6.32], [9.39, 10.67, 7.53], [11.01, 6.63, 10.87], [3.26, 9.22, 5.63], [4.98, 6.96, 0.69], [5.2, 10.68, 14.65], [12.63, 4.42, 2.44], [10.49, 10.87, 11.0], [10.8, 2.83, 12.84], [8.07, 7.84, 9.06], [6.55, 7.91, 5.31], [12.29, 10.99, 4.76], [8.65, 9.88, 12.89]]}}, "density": {"method": "The volume that VASP's r²SCAN+rVV10 gave after the learned potential's quench.", "known_error": "It was about 4% under the measured density in 32 chalcogenide glasses and films.", "g_per_cm3": 5.02}, "thermal_conductivity": {"method": "Calculated by the harmonic theory of Allen and Feldman, in r²SCAN+rVV10 without spin, by our plane-wave PAW DFT code. That relaxed the cell's atoms again at its volume, to 0.003 eV/Å, and found its force constants by perturbation theory, at 300 eV and Γ. They were interpolated to 4×4×4 wavevectors, with the long-ranged forces of the Born charges. A mode's diffusivity sums its couplings to the others by the heat flux, and we gave that sum's delta function a Gaussian's standard deviation of 0.31 meV, which is four spacings of the lower half of the modes. The modes have Bose–Einstein statistics, and the structure is frozen at every temperature. Anharmonicity, the long free paths of sound waves, any electrons' heat and a film's interfaces are left out.", "known_error": "It usually reads low, and it failed its check on changes. For about 35 chalcogenide glasses and films at room temperature, it gave a median of about 0.75 of the measured value, and 0.6 to 1.15 for eight in ten. Most bulk selenides read about 0.7, as did Ge₂Sb₂Te₅, the best-measured film, while one laboratory's films and two Te-rich glasses mostly read high. It followed the changes among bulk Ge–Ga–Se glasses, but among like tellurides it did worse than assuming none. Other temperatures are unchecked, and many such glasses soften or crystallise below 600 K.", "cautions": ["Some of these results are doubtful; see the notes after them."], "at_300_k_w_per_m_k": 0.14, "along_x_y_and_z_at_300_k_w_per_m_k": [0.134, 0.148, 0.137], "by_temperature_w_per_m_k": {"100 K": 0.131, "150 K": 0.136, "200 K": 0.138, "250 K": 0.139, "300 K": 0.14, "400 K": 0.14, "500 K": 0.141, "600 K": 0.141}, "notes_on_the_results": {"cautions": ["In this cell, some interpolated modes away from Γ are imaginary, and are left out.", "In this cell, halving or doubling the Gaussian changes the value at 100 K by 11%."]}}, "dielectric_response": {"method": "Perturbation theory in r²SCAN+rVV10 by our DFT code, on one shifted k-point, with the ions' part from the harmonic modes at Γ. One soft mode can dominate that part in a cell.", "known_error": "These weren't checked against measurements, and defect levels in a quenched cell's gap can inflate them. In 99 chalcogenide cells the electronic constant was a median 6% above that of a method in VASP, and the static one 9%. In this cell, the program warned that the k-points may be too few for this response.", "electronic_dielectric_constant": 12.7, "static_dielectric_constant": 24.3, "mean_born_charges_e": {"As": 1.75, "Se": -1.42, "Te": 0.06}}, "run_times": ["r²SCAN+rVV10 relaxation, perturbation theory with a field and Allen–Feldman sums in our DFT code (100 atoms): 2,993 s on 16 vCPUs (AMD EPYC)."]}